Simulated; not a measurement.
{"formula": "LaAlO3", "space_group": "R-3c", "property": "a dopant's or impurity's charge states, levels and formation energy", "of": {"defect": "Mg on Al's site"}, "series": ["Guests on Al's site in LaAlO3 (R-3c)", "Mg on Al's site in different crystals"], "results": {"r²SCAN": {"method": {"name": "r²SCAN supercell at one k-point, searched from several starting structures in PBEsol, corrected for its size, and set against HSE06's band edges", "program": "VASP 6.6.1 for the supercells and the alignment of the band edges, and our DFT code for the host's permittivities, gap in HSE06 and competing phases, with our own scripts for the search, the relaxations and the size correction", "known_error": "As it's run here, 23 levels of single acceptors were 0.20 eV from measured ones on average, or 48% of their mean depth, and mostly too deep. It gave no value for 1 more, which may be the harder ones. The tests of the method as it's run here weren't blind: the calculation, and our rules for which values count, were refined after results on those cases had been seen, though nothing was fitted to them. With earlier builds and no larger supercell, a blind test missed our pass mark on 15 acceptors, whose depths were 0.20 eV from measured ones on average (75% of the mean depth), and mostly too large. Localised holes have come out as much as 0.8 eV too deep, which for Zn in Ga₂O₃ was 108% of the measured depth. Formation energies were checked only for 8 interstitial 3d metals in Si, and were 0.43 eV (16%) from measured ones on average, and mostly too low.", "formation_energies": "They are VASP's, all raised by 0.03 eV, which is our DFT code's difference from it on single points at a charge of −1, each with its own elements. That is because VASP's PAW files here are lighter."}, "values": {"host_band_gap_in_HSE06_eV": 5.32, "stable_charges": [0, -1], "further_charges_may_be_stable": true, "transition_levels": [{"charges": "0/-1", "rests_on": "the carrier's orbital in the distorted cell without it, which avoids self-interaction", "above_valence_band_eV": 0.63, "below_conduction_band_eV": 4.69, "kind": "hole localised at the defect"}], "formation_energy_with_fermi_level_at_valence_band_top_eV": {"+1": 1.71, "0": 1.57, "-1": 2.2}, "formation_energy_with_fermi_level_in_mid_gap_eV": -0.46, "growth_for_these_energies": {"favours_the_defect": "most", "chemical_potentials_from_elements_at_0_K_eV": {"Mg": -4.85, "Al": -7.22}, "in_equilibrium_with": ["O₂ gas at 1000 K and 1 bar", "solid MgO from the Materials Project", "solid La₂O₃ from the Materials Project"]}, "unpaired_electrons": {"0": 1, "-1": 0}, "capture_of_a_carrier": {"charge_before": 0, "captures": "electron", "zero_phonon_line_eV": 4.69, "relaxation_energy_eV": 0.88, "mean_phonon_energy_meV": 58, "huang_rhys_factor": 15.0, "classical_barrier_to_nonradiative_capture_eV": 4.12, "emission_peak_if_radiative_eV": 3.81, "emission_width_at_300_K_eV": 0.59}}, "bader_charges": {"method": "Bader's partition of r²SCAN's density in our DFT code, on VASP's structures and spins, in units of e. They are usually much smaller than formal charges.", "by_the_cell's_charge": {"−1": {"guest": 1.74, "atom_that_it_replaces": 2.6, "nearest_neighbours": [{"element": "O", "count": 6, "mean_charge": -1.55, "in_the_perfect_crystal": -1.58}]}}}, "second_code": {"method": "Our DFT code repeated the stable states in r²SCAN as single points on VASP's structures and spins, with its own PAW files and its own energies of the elements. It then searched each for a lower electronic state, with the spin free and the atoms held. The structures, the band edges, any change in a larger supercell and any hydrogen-like estimate are taken from the first calculation, so those aren't checked. For a localised carrier only the closed shell at its structure was repeated, since its energy is taken from that.", "levels_above_valence_band": {"(0/−1)": {"VASP_eV": 0.63, "dft_eV": 0.62, "difference_as_percent_of_the_gap": -0.2}}, "formation_energy_from_the_elements_in_mid_gap": {"VASP_eV": 1.89, "dft_eV": 1.91, "difference_as_percent": 1.3}, "search_by_charge": {"−1": "It found no state more than 0.05 eV lower."}}}, "HSE06": {"method": {"name": "HSE06 supercell at one k-point, with the atoms relaxed from where r²SCAN left them after a search in PBEsol, and also from where the other hybrid did, and corrected for its size", "program": "Our DFT code, after the semilocal runs in VASP 6.6.1, with our own scripts for the search, the relaxations and the size correction", "known_error": "As it's run here, 22 levels of single acceptors were 0.12 eV from measured ones on average, or 29% of their mean depth. It gave no value for 2 more, which may be the harder ones. The tests of the method as it's run here weren't blind: the calculation, and our rules for which values count, were refined after results on those cases had been seen, though nothing was fitted to them. It usually binds a localised hole less deeply than the study in r²SCAN does."}, "values": {"host_band_gap_eV": 5.48, "stable_charges": [1, 0, -1], "further_charges_may_be_stable": true, "transition_levels": [{"charges": "+1/0", "above_valence_band_eV": 0.35, "below_conduction_band_eV": 5.13}, {"charges": "0/-1", "above_valence_band_eV": 0.35, "below_conduction_band_eV": 5.13}], "capture_of_a_carrier": {"charge_before": 0, "captures": "electron", "zero_phonon_line_eV": 5.13, "mean_phonon_energy_meV": 60}}}, "DD-RSH-CAM": {"method": {"name": "DD-RSH-CAM supercell at one k-point, with the atoms relaxed from where r²SCAN left them after a search in PBEsol, and also from where the other hybrid did, and corrected for its size", "program": "Our DFT code, after the semilocal runs in VASP 6.6.1, with our own scripts for the search, the relaxations and the size correction", "known_error": "As it's run here, 20 levels of single acceptors were 0.53 eV from measured ones on average, or 122% of their mean depth, and mostly too deep. We count that as a miss. It gave no value for 4 more, which may be the harder ones. The tests of the method as it's run here weren't blind: the calculation, and our rules for which values count, were refined after results on those cases had been seen, though nothing was fitted to them. Localised holes have come out over 1 eV too deep, which for Li in MgO is over 150% of the measured depth."}, "values": {"host_band_gap_eV": 6.42, "stable_charges": [1, -1], "further_charges_may_be_stable": true, "transition_levels": [{"charges": "+1/-1", "above_valence_band_eV": 1.12, "below_conduction_band_eV": 5.29}]}}}, "formation_energy_from_the_elements_in_mid_gap": {"about": "The guest comes from its element at 0 K, and any atom that it replaces returns to its own, so no compound limits their chemical potentials. The Fermi level is in the middle of HSE06's gap, and each method has its own lowest charge there. The elements have r²SCAN's structures and magnetic orders in each method, but for weak moments and moves worth under 0.05 eV, and any change that r²SCAN found in a larger supercell is added in each. Unless it's noted otherwise, the r²SCAN and rev-vdW-DF2 values are VASP's, shifted by our DFT code's difference from it on single points in r²SCAN. The HSE06 value comes from the same code and supercells as its levels, with no dispersion forces. The rev-vdW-DF2 value comes from single points in VASP on r²SCAN's structures and spins, at each charge within 0.5 eV of the lowest in r²SCAN. HSE06's and rev-vdW-DF2's formation energies haven't been checked against measurements.", "r²SCAN": {"program": "VASP, shifted towards our DFT code", "charge": -1, "energy_eV": 1.91}, "HSE06": {"program": "our DFT code", "charge": -1, "energy_eV": 1.89, "by_charge_with_fermi_level_at_valence_band_top_eV": {"+1": 3.94, "0": 4.28, "−1": 4.63}}, "rev-vdW-DF2": {"program": "VASP, shifted towards our DFT code", "charge": -1, "energy_eV": 1.8}, "agreement": {"on_the_sign": "they agree", "spread_eV": 0.11, "spread_as_percent_of_the_mean_size": 6}}, "explaining_quantities": {"about": "These are for the first supercell, and the charges that came out stable, except those whose energy is only an estimate. Each functional relaxes from the last one's structure, and stops once it's predicted to gain under 8 meV more (16 in r²SCAN, after its first step), so distances may be a few hundredths of an Å off its own minimum, or still the last one's. One k-point can split bonds that should be equal, by as much as 6% for a soft centre in a narrow gap, and so a splitting of that size doesn't show a real distortion. A guest's move off its site may be false too. Orbitals are Kohn–Sham ones at the supercell's one k-point, which misses the band edges, and count from that functional's own valence-band top with no correction for the cell's charge, so they aren't transition levels. The nearest atoms needn't all be bonded.", "host_band_edges_on_r²SCAN's_structure_with_the_mean_potentials_aligned": {"r²SCAN": {"valence_band_top_eV": 0.0, "conduction_band_bottom_eV": 4.39}, "HSE06": {"valence_band_top_eV": -0.78, "conduction_band_bottom_eV": 4.54}}, "host_static_permittivity_in_r²SCAN_principal_values": [26.1, 26.1, 29.2], "r²SCAN": {"moments_and_shares": "within VASP's atomic spheres", "nearest_atoms_of_the_replaced_atom_Å": {"O": [1.9, 1.9, 1.9, 1.9, 1.9, 1.9]}, "by_charge": {"0": {"nearest_atoms_Å": {"O": [1.98, 1.98, 1.99, 1.99, 2.0, 2.05]}, "guest_off_its_site_Å": 0.02, "largest_move_of_a_host_atom_Å": 0.16, "percent_of_the_trapped_carrier_on_the_guest": 0}, "-1": {"nearest_atoms_Å": {"O": [1.99, 1.99, 2.0, 1.99, 2.0, 2.0]}, "guest_off_its_site_Å": 0.0, "largest_move_of_a_host_atom_Å": 0.11, "the_cell's_moment_μB": 0, "highest_filled_orbital": {"eV": -0.02, "percent_on_the_guest": 0}, "lowest_empty_orbital": {"eV": 4.76, "percent_on_the_guest": 0}}}}, "HSE06": {"moments_and_shares": "Hirshfeld's and Voronoi's, in our DFT code", "nearest_atoms_of_the_replaced_atom_Å": {"O": [1.9, 1.9, 1.91, 1.91, 1.91, 1.91]}, "by_charge": {"+1": {"nearest_atoms_Å": {"O": [1.95, 1.98, 1.98, 1.99, 2.02, 2.19]}, "guest_off_its_site_Å": 0.06, "largest_move_of_a_host_atom_Å": 0.73, "the_cell's_moment_μB": 0, "highest_filled_orbital": {"eV": -0.07, "percent_on_the_guest": 0}, "lowest_empty_orbital": {"eV": 4.67, "percent_on_the_guest": 2}}, "0": {"nearest_atoms_Å": {"O": [1.98, 1.98, 1.99, 1.99, 2.01, 2.06]}, "guest_off_its_site_Å": 0.03, "largest_move_of_a_host_atom_Å": 0.15, "the_cell's_moment_μB": 1, "moment_on_the_guest_μB": 0.0, "highest_filled_orbital": {"eV": -0.07, "percent_on_the_guest": 0}, "lowest_empty_orbital": {"eV": 0.87, "percent_on_the_guest": 1}}, "-1": {"nearest_atoms_Å": {"O": [2.0, 2.0, 2.0, 2.0, 2.0, 2.0]}, "guest_off_its_site_Å": 0.0, "largest_move_of_a_host_atom_Å": 0.11, "the_cell's_moment_μB": 0, "highest_filled_orbital": {"eV": -0.03, "percent_on_the_guest": 0}, "lowest_empty_orbital": {"eV": 5.95, "percent_on_the_guest": 0}}}}, "DD-RSH-CAM": {"moments_and_shares": "Hirshfeld's and Voronoi's, in our DFT code", "nearest_atoms_of_the_replaced_atom_Å": {"O": [1.9, 1.9, 1.9, 1.9, 1.91, 1.91]}, "by_charge": {"+1": {"nearest_atoms_Å": {"O": [1.95, 1.98, 1.98, 1.99, 2.03, 2.2]}, "guest_off_its_site_Å": 0.07, "largest_move_of_a_host_atom_Å": 0.76, "the_cell's_moment_μB": 0, "highest_filled_orbital": {"eV": -0.07, "percent_on_the_guest": 0}, "lowest_empty_orbital": {"eV": 6.18, "percent_on_the_guest": 2}}, "-1": {"nearest_atoms_Å": {"O": [2.0, 2.0, 2.01, 2.01, 2.01, 2.01]}, "guest_off_its_site_Å": 0.0, "largest_move_of_a_host_atom_Å": 0.12, "the_cell's_moment_μB": 0, "highest_filled_orbital": {"eV": -0.04, "percent_on_the_guest": 0}, "lowest_empty_orbital": {"eV": 6.98, "percent_on_the_guest": 0}}}}}, "structure": {"host": {"relaxed_in": "r²SCAN", "relaxed_by": "our DFT code", "cell": {"a": 5.369, "c": 13.111}, "sites": [["La", "6a", 0, 0, 0.25], ["Al", "6b", 0, 0, 0], ["O", "18e", 0.47, 0, 0.25]], "starting_structure": "a measured one from the Crystallography Open Database"}, "defect_in_r²SCAN": {"supercell_vectors_Å": [[-5.369, 3.1, 8.74], [-5.369, -3.1, -8.74], [0.0, -6.199, 8.74]], "the_16_nearest_atoms_from_the_guest_by_charge_Å": {"0": [["O", -1.29, 0.96, -1.15], ["O", 0.22, 1.62, 1.11], ["O", 1.51, 0.56, -1.16], ["O", -1.5, -0.65, 1.13], ["O", 1.29, -0.99, 1.16], ["O", -0.25, -1.65, -1.18], ["La", -0.01, 3.06, -1.06], ["La", 0.0, -0.02, 3.24], ["La", -2.65, 1.53, 1.09], ["La", 2.67, 1.52, 1.09], ["La", 0.04, 0.02, -3.26], ["La", 2.72, -1.56, -1.08], ["La", -2.74, -1.55, -1.05], ["La", -0.02, -3.13, 1.14], ["Al", -2.68, 1.55, -2.19], ["Al", 0.02, 3.09, 2.2]], "-1": [["O", -1.3, 0.98, -1.14], ["O", 1.31, -0.98, 1.15], ["O", 1.5, 0.61, -1.17], ["O", -1.5, -0.61, 1.17], ["O", -0.22, -1.64, -1.11], ["O", 0.22, 1.64, 1.11], ["La", 0.0, 0.0, -3.23], ["La", 0.0, 0.0, 3.24], ["La", -2.66, -1.54, -1.08], ["La", 0.01, -3.07, 1.08], ["La", 2.67, -1.53, -1.07], ["La", 0.0, 3.08, -1.08], ["La", -2.67, 1.54, 1.08], ["La", 2.66, 1.54, 1.08], ["Al", -2.7, 1.56, -2.2], ["Al", 2.7, 1.56, -2.19]]}}}, "notes": {"on all the methods": ["Charges from +1 to −1 were calculated, in a supercell of 80 atoms whose images lie 10.7 Å apart. There, at one mean-value k-point, away from Γ, VASP relaxed 39 defect structures with PBEsol, and then, with r²SCAN, the best at each charge that the defect held. A relaxation stops, often at its first step in the second functional, once it is predicted to gain under 4 meV more in the first or 8 meV in the second (16 after its first step), and that gain is counted. One that runs out of steps may have up to 50 meV left. The size correction (after Kumagai and Oba) uses a static permittivity of 26 to 29 by axis. Of the structures in PBEsol, 16 began from random distortions, at charges of +1 and −1, and twelve of these came to no usable end. Where PBEsol left other forms near the best there, the lowest few were relaxed in r²SCAN too. Last, at +1, nine in PBEsol began with two of the host's O atoms joined, which led to a lower state at a charge of +1. That stage, with its finds carried to nearby charges, lowered the first supercell's own state by 0.12 eV at +1.", "With r²SCAN, VASP also ran the states that are stable or nearly so in a larger supercell, of 200 atoms whose images lie 14.2 Å apart, but not every run there finished and came to rest. So they all keep the first cell's energies.", "Much of the conduction-band bottom lies on La, whose 4f levels r²SCAN misplaces, so the defect's levels are less sure than usual.", "Only the nearest neighbours are listed, so longer bonds may be left out.", "Every value leaves out spin–orbit coupling, which in r²SCAN hardly changes the host's gap.", "The host was relaxed with its symmetry kept. On a coarser k-mesh that both codes took, VASP's gap with the supercell's PAW files differs from our DFT code's in HSE06 by +0.005 eV (+0.1%), and in DD-RSH-CAM by +0.012 eV (+0.2%).", "DD-RSH-CAM's share of exact exchange comes from the electronic permittivity in r²SCAN, and wasn't made self-consistent. Fitted to the screening in the random-phase approximation on r²SCAN's bands, its inverse range is 1.53 Å⁻¹.", "The search can still miss a lower structure. In 91 settled defects of a random sample, twelve further random starting structures at each charge that they held lowered the least energy at some Fermi level by over 0.1 eV in 11, in r²SCAN's first supercell. The median of those falls was 0.4 eV (17% of the gap), and the largest 1.9 eV. Counting unstable charges too, 27 of 424 states fell by over 0.1 eV. This record's values include no such further random structures.", "At a charge of +1, the search's last stage replaced its earlier state, for a gain of under 0.5 eV. That earlier state could still be the lower in a larger supercell or a hybrid.", "To scale any error here, 0.1 eV is 1.9% of this crystal's gap in HSE06. The tests and other runs of ours that the methods' notes cite mostly used earlier builds of the programs."], "on r²SCAN": ["Aligned by the mean electrostatic potential, HSE06's valence-band top lies 0.78 eV below r²SCAN's, and its conduction-band bottom 0.14 eV above r²SCAN's, whose gap is 4.39 eV with the supercell's settings. Unless it is said below, a deep level stays put while those edges move, so its depth changes by that edge's shift.", "At the level (0/−1) the hole is localised on a pair of O that were 2.64 Å apart. Its energy is taken from the orbital that it empties, in the distorted cell with that orbital filled, since r²SCAN would spread it out, and moves with the valence-band top from r²SCAN to HSE06. It isn't known whether the defect can turn positive, since no starting structure put a second hole into the first one's distortion.", "At a charge of −1, it has 6 O at 1.99 Å, where Al had 6 O at 1.90 Å. At a charge of 0 the defect has the localised hole. It is shared by two O, which close from 2.64 to 2.47 Å and hold 34% of its orbital each.", "At a charge of +1 it or the atoms near it can rearrange, but the best such structure that was found misses being stable by 0.14 eV where it comes nearest: it has 6 O at 1.95 to 2.18 Å, where Al had 6 O at 1.90 Å, and two O have formed a bond of 1.55 Å.", "At a charge of 0 the defect can capture an electron from the conduction-band bottom, which frees 4.69 eV. The atoms then move, by 2.2 amu^½ Å in mass-weighted distance, and give 0.88 eV to phonons, so the emission peaks at 3.81 eV. Of that relaxation, 0.38 eV is the correction for the cell's size, mostly for the ions' polarisation beyond it. The motion and its forces are only those within the cell. By the forces that set off that motion, the phonons' mean energy is 58 meV, and so the Huang–Rhys factor is 15. That makes the band 0.53 eV wide at half its height in the cold, and 0.59 eV at 300 K. The two states' parabolas cross 4.1 eV up, which is the classical barrier to capture without light. Any error in HSE06's gap passes into these energies. Stiff modes rule the phonons' mean energy, so the Huang–Rhys factor is a lower bound. In our tests of an earlier version of this method in GaN, emission peaks were 0.15 to 0.9 eV too low, or 4 to 26% of its gap.", "By this method a hole also traps itself in the perfect crystal, by 0.36 eV, so no more than the rest of its depth binds it to the defect.", "O₂ is taken as no richer than at 1000 K and 1 bar, and all else is at 0 K. With the Fermi level less than 3.12 eV below the conduction-band bottom its energy is below zero, so it would form until it had pushed the Fermi level back.", "HSE06 often makes so wide a gap too narrow, by a few tenths of an eV or, in the widest, by over 2 eV, so levels may lie further from one edge or both than is given, and one just inside the true gap may be missed. The edges' error also passes into the formation energies of charged states, and of those with a shallow or localised carrier.", "The chemical potentials rest on energies at 0 K in r²SCAN, by our DFT code, of the elements, the host and any competing phases, each relaxed within its symmetry and searched for lower magnetic states in small cells. Those phases were picked from lists of known and predicted crystals by earlier calculations and learned potentials' estimates, so one may have been missed. Unmeasured cells that seem to be only the host with a little of the guest weren't counted."], "on HSE06": ["Our DFT code then relaxed the perfect cell and five of the defect's structures in HSE06, on the same lattice. The perfect cell's atoms moved by up to 0.03 Å, which gained 0.03 eV, and the defect's structures were given the same moves beforehand. The valence-band top and the gap of 5.48 eV are HSE06's by our DFT code for the crystal's own cell, whose atoms were relaxed likewise, but on a k-mesh and with its symmetry kept. That widened the gap by 0.16 eV.", "At each structure's end our DFT code searched for a lower electronic state, with the net spin free. The atoms were held in that search, so it can miss a state that is lower only once they have moved. For the states that count it found none more than 0.03 eV lower.", "At a charge of 0 the defect was also relaxed from the structure and spin that it has in DD-RSH-CAM, which gave no clearly lower state that it holds tightly.", "As the Fermi level rises through the gap, the defect's charge goes from +1 to 0, then −1. (+1/0) lies 0.35 eV above the valence-band top and 5.13 eV below the conduction-band bottom. (0/−1) lies 0.35 eV above the valence-band top and 5.13 eV below the conduction-band bottom.", "Counting from the valence-band top, the study from r²SCAN's energies, in HSE06's gap of 5.32 eV on r²SCAN's structure, has (0/−1) at 0.63 eV. That study's energy at a charge of 0 isn't plain r²SCAN's, whose self-interaction tends to spread a carrier. The trapped hole's energy is taken from its orbital, as calculated in the same structure without that carrier.", "At a charge of −1, it has 6 O at 2.00 Å, where Al had 6 O at 1.91 Å. At a charge of 0, with one unpaired electron and 65% of the atoms' spin on two O, it has 6 O at 1.98 to 2.06 Å, where Al had 6 O at 1.91 Å. At a charge of +1, it has 6 O at 1.95 to 2.19 Å, where Al had 6 O at 1.91 Å, and one O atom has moved 0.7 Å towards the defect's site, and two O have formed a bond of 1.49 Å.", "The defect's own relaxation in HSE06 gained 0.06 eV at +1, 0.16 eV at 0 and 0.01 eV at −1. With self-interaction taken out, the study in r²SCAN traps a hole 0.63 eV from the valence-band top, at a charge of 0. Methods can differ by half an eV or more on such a carrier, even on one structure.", "At a charge of 0 the defect can capture an electron from the conduction-band bottom, which frees 5.13 eV. Of that relaxation, 0.34 eV is the correction for the cell's size, mostly for the ions' polarisation beyond it. The motion and its forces are only those within the cell. By the forces that set off that motion, the phonons' mean energy is 60 meV, and so the Huang–Rhys factor is 14. That makes the band 0.52 eV wide at half its height in the cold, and 0.58 eV at 300 K. The two states' parabolas cross 5.7 eV up, which is the classical barrier to capture without light. Any error in HSE06's gap passes into these energies. Stiff modes rule the phonons' mean energy, so the Huang–Rhys factor is a lower bound. This hybrid's light, as it's calculated here, wasn't checked against measurement.", "No starting structure put a second hole into the first one's distortion, so a state with two may lie lower than any here, which would deepen its level or add one.", "The charge 0 is stable by only 0.01 eV, which is within this method's error, so it may not be stable at all. In the study in r²SCAN, the last hole at a charge of +1 is bound hardly more deeply, if at all, than one that traps itself in the perfect crystal, which gains 0.36 eV with its self-interaction avoided. So it may belong or pass to the host, and that charge may not be stable. HSE06 often makes so wide a gap too narrow, by a few tenths of an eV or, in the widest, by over 2 eV, so levels may lie further from one edge or both than is given, and one just inside the true gap may be missed.", "The search can miss holes that are trapped on separate anions, and the hybrid was given a further start for them only where its notes say so, on one choice of atoms. So a state with several holes may lie lower than any here, by some tenths of an eV or more, which would move or add levels on the valence band's side.", "This Mg has no valence electron left to give once the defect's charge is −1, so at +1 the further holes are on the host's atoms."], "on DD-RSH-CAM": ["Our DFT code then relaxed the perfect cell and five of the defect's structures in DD-RSH-CAM, on the same lattice. The perfect cell's atoms moved by up to 0.02 Å, which gained 0.02 eV, and the defect's structures were given the same moves beforehand. The valence-band top and the gap of 6.42 eV are DD-RSH-CAM's by our DFT code for the crystal's own cell, whose atoms were relaxed likewise, but on a k-mesh and with its symmetry kept. That widened the gap by 0.10 eV. DD-RSH-CAM's share of exact exchange falls from 100% at short range to 23% at long range, which is the inverse of the crystal's electronic permittivity, and is half way between at 0.3 Å.", "At each structure's end our DFT code searched for a lower electronic state, with the net spin free. The atoms were held in that search, so it can miss a state that is lower only once they have moved. For the states that count it found none more than 0.03 eV lower.", "At a charge of 0 the defect was also relaxed from the structure and spin that it has in HSE06, which gave no clearly lower state that it holds tightly.", "As the Fermi level rises through the gap, the defect's charge goes from +1 to −1. (+1/−1) lies 1.12 eV above the valence-band top and 5.29 eV below the conduction-band bottom. It takes more than one electron at once, but there the charge 0 lies 0.06 eV higher, so near that a negative U isn't shown.", "Counting from the valence-band top, the study from r²SCAN's energies, in HSE06's gap of 5.3 eV, has (0/−1) at 0.63 eV. That puts (0/−1) 4.69 eV below HSE06's conduction-band bottom. That study's energy at a charge of 0 isn't plain r²SCAN's, whose self-interaction tends to spread a carrier. The trapped hole's energy is taken from its orbital, as calculated in the same structure without that carrier.", "At a charge of −1, it has 6 O at 2.00 Å, where Al had 6 O at 1.90 Å. At a charge of +1, it has 6 O at 1.95 to 2.20 Å, where Al had 6 O at 1.90 Å, and one O atom has moved 0.8 Å towards the defect's site, and two O have formed a bond of 1.47 Å.", "The defect's own relaxation in DD-RSH-CAM gained 0.09 eV at +1, 0.49 eV at 0 and 0.01 eV at −1. With self-interaction taken out, the study in r²SCAN traps a hole 0.63 eV from the valence-band top, at a charge of 0. Methods can differ by half an eV or more on such a carrier, even on one structure.", "The following capture's numbers are only for information, and aren't settled, since one of its two states isn't counted as stable. At a charge of 0 the defect can capture an electron from the conduction-band bottom, which frees 5.35 eV. The atoms then move, by 2.7 amu^½ Å in mass-weighted distance, and give 1.43 eV to phonons, so the emission peaks at 3.92 eV. Of that relaxation, 0.37 eV is the correction for the cell's size, mostly for the ions' polarisation beyond it. The motion and its forces are only those within the cell. By the forces that set off that motion, the phonons' mean energy is 63 meV, and so the Huang–Rhys factor is 23. That makes the band 0.71 eV wide at half its height in the cold, and 0.77 eV at 300 K. The two states' parabolas cross 2.7 eV up, which is the classical barrier to capture without light. Any error in DD-RSH-CAM's gap passes into these energies. This capture is at the level (0/−1), 1.06 eV above the valence-band top and 5.35 eV below the conduction-band bottom. That isn't among the levels above, since the state at a charge of 0 misses being stable by 0.06 eV where it comes nearest. In that state, with one unpaired electron and 86% of the atoms' spin on two O, it has 6 O at 1.97 to 2.12 Å, where Al had 6 O at 1.90 Å.", "No starting structure put a second hole into the first one's distortion, so a state with two may lie lower than any here, which would deepen its level or add one.", "In our tests on oxides of Zn, Cd or main-group metals, DD-RSH-CAM's gap was usually wider than the measured one, in nine of them by 0.7 eV on average. So this gap may be too wide, and levels may lie nearer one edge or both than is given.", "This Mg has no valence electron left to give once the defect's charge is −1, so at +1 the further holes are on the host's atoms."]}, "run_times": ["HSE06 single point, with a search for lower states, in our DFT code, 2 runs (80 atoms): 143 to 240 s each on 8 vCPUs (AMD EPYC).", "HSE06 relaxation, with a search for lower states, in our DFT code, 6 runs (80 atoms): 300 to 3,409 s each on 8 vCPUs (AMD EPYC, Intel Xeon).", "HSE06 band edges of the host in our DFT code (10 atoms): 9 s on 16 vCPUs (AMD EPYC).", "HSE06 relaxation of the host's own cell in our DFT code (10 atoms): 35 s on 8 vCPUs (Intel Xeon).", "HSE06 band edges of the host in our DFT code (10 atoms): 36 s on 8 vCPUs (Intel Xeon).", "DD-RSH-CAM single point, with a search for lower states, in our DFT code, 2 runs (80 atoms): 214 to 349 s each on 8 vCPUs (AMD EPYC, Intel Xeon).", "DD-RSH-CAM relaxation, with a search for lower states, in our DFT code, 6 runs (80 atoms): 354 to 4,432 s each on 8 vCPUs (AMD EPYC, Intel Xeon).", "DD-RSH-CAM band edges of the host in our DFT code (10 atoms): 19 s on 16 vCPUs (AMD EPYC).", "DD-RSH-CAM relaxation of the host's own cell in our DFT code (10 atoms): 54 s on 8 vCPUs (Intel Xeon).", "DD-RSH-CAM band edges of the host in our DFT code (10 atoms): 38 s on 8 vCPUs (AMD EPYC).", "HSE06 single point of a reference in our DFT code, 2 runs (1 to 2 atoms): 11 to 24 s each on 8 vCPUs (AMD EPYC).", "r²SCAN single point, with a search for lower states, in our DFT code, 3 runs (80 atoms): 42 to 135 s each on 8 vCPUs (AMD EPYC, Intel Xeon).", "r²SCAN single point of a reference in our DFT code, 2 runs (1 to 2 atoms): 3 to 4 s each on 8 vCPUs (AMD EPYC)."]}